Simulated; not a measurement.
{"formula": "Ca2Pt3Sb", "space_group": "R-3m", "property": "relaxed structure and formation energy", "method": {"name": "r²SCAN", "program": "our DFT code", "known_error": "On alloys and other crystals with few anions or none in our tests, it missed measured formation enthalpies by 0.05 eV per atom and volumes by 1.5% on average. Its competing phases and elements may have used any of our builds. Put on one zero, their energies agreed within 0.13 meV per atom in nine of ten, but about one magnetic run in fifty ended in another state."}, "notes": ["A learned potential took the relaxation's first steps, and DFT finished it. No distortion of lower symmetry was looked for, except any that an order of spins or orbitals brings, so the crystal may be unstable against one.", "The values with spin–orbit coupling rest on a further run, with no atom moved. All the others leave it out. In our tests on six compounds, our DFT code and VASP differed by 0.01 eV per atom on average in the coupling's effect on the formation energy.", "The hull is built from a list of measured and predicted phases of these elements, in the same method. Most of those were relaxed by a learned potential and then loosely by DFT, which in a few left the potential's cell as it was.", "In our tests the cohesive energies of 22 transition metals missed by 0.4 eV per atom on average, and a compound carries its elements' errors in proportion.", "The states at the Fermi level are averaged over about 0.1 eV.", "The formation energy is relative to fcc Ca, fcc Pt and rhombohedral Sb.", "Our list of phases has no other structure of this formula, so none was compared."], "structure": {"cell": {"a": 5.631, "c": 13.038}, "sites": [["Ca", "6c", 0, 0, 0.377], ["Pt", "9d", 0.5, 0, 0.5], ["Sb", "3a", 0, 0, 0]], "relaxed_in": "r²SCAN", "before_relaxation": {"source": "a calculated one from the Alexandria database", "space_group": "R-3m", "cell": {"a": 5.684, "c": 13.082}, "sites": [["Ca", "6c", 0, 0, 0.3769], ["Pt", "9d", 0.5, 0, 0.5], ["Sb", "3a", 0, 0, 0]]}}, "values": {"formation_energy_eV_per_atom": -0.975, "energy_above_hull_meV_per_atom": 81, "cohesive_energy_eV_per_atom": 4.93, "band_gap_eV": 0.0, "states_at_fermi_level_per_eV_per_atom": 0.35, "unenhanced_sommerfeld_coefficient_mJ_per_K2_per_mol_of_atoms": 0.83, "density_g_per_cm3": 10.95, "volume_Å3_per_atom": 19.89, "magnetic_order": "none", "formation_energy_with_spin_orbit_eV_per_atom": -0.943, "band_gap_with_spin_orbit_eV": 0.0, "states_at_fermi_level_with_spin_orbit_per_eV_per_atom": 0.37, "dimensions_of_bonding": 3, "is_polar": false, "nearest_neighbours_Å": {"Pt–Sb": 2.71, "Ca–Pt": 3.19}, "neighbours": {"Ca": "9 Pt (3 at 3.19 and 6 at 3.24 Å), 4 Ca (1 at 3.21 and 3 at 3.44 Å) and 3 Sb at 3.30 Å", "Pt": "2 Sb at 2.71 Å, 4 Pt at 2.82 Å and 6 Ca (2 at 3.19 and 4 at 3.24 Å)", "Sb": "6 Pt at 2.71 Å and 6 Ca at 3.30 Å [icosahedron]"}, "lowest_mixture_of_other_formulas": [{"formula": "CaPt2", "space_group": "Fd-3m", "share_of_atoms": 0.5, "formation_energy_eV_per_atom": -1.024, "structure_is_from": "the Materials Project"}, {"formula": "CaPtSb", "space_group": "Pnma", "share_of_atoms": 0.5, "formation_energy_eV_per_atom": -1.086, "structure_is_from": "the Materials Project"}], "energy_above_that_mixture_meV_per_atom": 81}, "notes_on_the_results": {"notes": ["No lower state came from starting with parallel spins."]}, "run_times": {"relaxation_and_ground_state": ["The learned potential PET-MAD, first guess at the structure, which DFT may not use (6 atoms): 11 s on 4 vCPUs (Intel Xeon).", "Our DFT code, r²SCAN single point, 5 runs (6 atoms): from 7 s (7×7×7 k-mesh, light settings) to 14 s (9×9×9 k-mesh) on 4 vCPUs (Intel Xeon), summing to 53 s.", "Our DFT code, r²SCAN relaxation (6 atoms, 7×7×7 k-mesh, 4 steps): 17 s on 4 vCPUs (Intel Xeon).", "Our DFT code, r²SCAN single point with band energies (6 atoms, 432 k-points, bands at 189 k-points): 20 s on 4 vCPUs (Intel Xeon).", "Our DFT code, r²SCAN single point with density of states (6 atoms, 175 k-points, 1,400-point k-mesh for the density of states): 16 s on 4 vCPUs (Intel Xeon).", "Our DFT code, r²SCAN+SOC single point with density of states (6 atoms, 175 k-points, 1,400-point k-mesh for the density of states): 15 s on 16 vCPUs (AMD EPYC).", "Together these used 12 vCPU-minutes."]}}